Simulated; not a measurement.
{"formula": "GdScS3", "space_group": "Pnma", "property": "surface energy and band edges", "of": {"face": "(1 2 1)", "termination": "S, with 2 S at 0.14 Å, S at 0.30 Å and S at 0.44 Å beneath it as cut"}, "method": {"name": "r²SCAN on a slab, with HSE06 for the band edges that are marked so", "program": "dft", "known_error": "Magnets with a gap are untested, and on ten faces of other crystals ionisation energies were on average 0.8 eV too low in r²SCAN and 0.4 eV off in HSE06, and up to 1.7 and 1.1 too low."}, "notes": ["The slab was started in the crystal's magnetic order, and no other was tried at the face.", "The moments are sizes, for each element's outermost atoms, however deep those lie. Each is within a sphere whose radius is about 0.4 of its atom's shortest bond, so a change in that bond at the face changes the value by that alone.", "The cut breaks 9.4 Gd–S (2.76 to 3.39 Å) and 6.2 Sc–S (2.54 to 2.58 Å) bonds per nm², for the two new faces together.", "The slab's atoms weren't shaken in DFT, so any distortion that orders the orbitals at the face may have been missed. In our tests with a U on six faces whose ions have a choice of orbitals, shaking lowered two surface energies, by 12 and 23%.", "The slab is bare and stoichiometric. A learned potential (PET-OMat, with Tb for Gd) chose its cut and starting positions, from which r²SCAN relaxed it, with its middle held. A reconstruction may have been missed.", "The remaining notes are on the crystal's structure and ground state.", "The gap in r²SCAN is typically 20 to 30% too narrow, by our tests.", "r²SCAN can choose the wrong magnetic order, or give one to a crystal that really has none."], "caution": "The crystal's structure or ground state is in some doubt; see the notes after the results.", "values": {"surface_energy_J_per_m2": 0.72, "ionisation_energy_eV": 6.32, "electron_affinity_eV": 4.22, "ionisation_energy_hse06_eV": 6.66, "electron_affinity_hse06_eV": 3.87, "gap_at_face_eV": 2.09, "tensile_surface_stress_averaged_over_directions_N_per_m": 0.8, "outer_atoms_move_out_from_slab_middle_A": {"S": 0.06}, "moment_within_spheres_of_topmost_atoms_μB": {"Gd": 6.97}, "their_moment_within_spheres_in_the_crystal_μB": {"Gd": 6.97}}, "structure": {"cell": {"a": 7.055, "b": 9.525, "c": 6.418}, "sites": [["Gd", "4c", 0.0993, 0.25, 0.4611], ["Sc", "4a", 0, 0, 0], ["S", "4c", 0.4549, 0.25, 0.6396], ["S", "8d", 0.1855, 0.5681, 0.6769]], "relaxed_in": "r²SCAN", "starting_structure": "a measured one from the Crystallography Open Database", "slab": {"atoms": 120, "thickness_A": 20.2, "surface_cell": {"a": 9.54, "b": 13.48, "gamma": 93.8}}}, "ground_state": {"method": "r²SCAN", "program": "dft", "energy_above_hull_meV_per_atom": 0, "magnetic_order": "antiferromagnetic", "kind_of_order_is_decided_in_this_method": false}, "notes_on_the_results": {"notes": ["Another cut of this face gives 0.81 J/m².", "The remaining notes are on the crystal's structure and ground state.", "The magnetic order is undecided, since the lowest states are too close to rank with confidence.", "The gap depends on the order: in r²SCAN and on the same k-points, another state, with a net moment of 3.5 μB per formula unit, has a gap that is 0.07 eV narrower."]}, "run_times": {"this_property": ["The learned potential PET-OMat, first guess at the structure, which DFT may not use (20 atoms): 8 s on 4 vCPUs (AMD EPYC).", "The learned potential PET-OMat, screening and relaxations of candidate slabs, 4 runs: from 49 s (at most 96 atoms, 1 face) to 6.7 min (at most 200 atoms, 1 face) on 16 vCPUs, summing to 12 min.", "r²SCAN relaxation in a fixed cell, 8 runs (spin-polarised, cell with vacuum): from 25 s (40 atoms, 6 k-points, 5 steps) to 8.9 min (120 atoms, 4 k-points, 6 steps) on 16 vCPUs, summing to 24 min.", "r²SCAN single point, 12 runs (spin-polarised, cell with vacuum): from 16 s (40 atoms, 4 k-points) to 4.7 min (120 atoms, 6 k-points) on 16 vCPUs, summing to 18 min.", "r²SCAN single point, 3 runs (20 atoms, spin-polarised): from 46 s (36 k-points) to 1.7 min (48 k-points) on 4 vCPUs (Intel Xeon), summing to 3.5 min.", "r²SCAN single point with band energies, 4 runs (bands at 14 k-points, spin-polarised, cell with vacuum): from 76 s (60 atoms, 12 k-points) to 19 min (120 atoms, 6 k-points) on 16 vCPUs, summing to 28 min.", "r²SCAN single point with band energies (20 atoms, 24 k-points, bands at 1 k-point, spin-polarised): 36 s on 4 vCPUs (Intel Xeon).", "HSE06 single point with band energies (20 atoms, 24 k-points, bands at 3 k-points, spin-polarised): 91 s on 16 vCPUs (Intel Xeon).", "HSE06 single point, 4 runs (spin-polarised, cell with vacuum): from 3.0 min (40 atoms, 4 k-points) to 8.2 min (80 atoms, 2 k-points) on 16 vCPUs (Intel Xeon), summing to 22 min.", "Together these used 28 vCPU-hours.", "These runs were for 4 cuts of its faces together."]}}